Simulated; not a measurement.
{"formula": "Sr3CaHf4O12", "space_group": "Pm", "property": "piezoelectric response", "method": {"name": "r²SCAN, from the Berry phases and stresses of strained cells, the Born charges and the vibrations at Γ, at 0 K", "program": "dft", "known_error": "In our tests of r²SCAN on three crystals like wurtzite, d₃₃ was 2 to 20% from the measured one, and a soft crystal's coefficients, or those whose electrons' and atoms' parts largely cancel, can be much further off."}, "notes": ["The coefficients are the independent ones of one domain, in Voigt's notation, with x along a and y in the plane of a and b. e is for a held strain, and d for a free crystal. Both change sign in the inverted crystal.", "The values leave out spin–orbit coupling.", "The remaining notes are on the crystal's structure and ground state.", "The gap in r²SCAN is typically 20 to 30% too narrow, by our tests."], "structure": {"cell": {"a": 5.718, "b": 8.121, "c": 5.782, "beta": 90.16}, "sites": [["Sr", "1a", 0, 0, 0], ["Sr", "1a", 0.4846, 0, 0.507], ["Sr", "1b", 0.4981, 0.5, 0.4436], ["Ca", "1b", 0.9856, 0.5, 0.9306], ["Hf", "2c", 0.4928, 0.2525, 0.9738], ["Hf", "2c", 0.9938, 0.2519, 0.4712], ["O", "1a", 0.5635, 0, 0.9655], ["O", "1a", 0.9202, 0, 0.4485], ["O", "1b", 0.0655, 0.5, 0.5124], ["O", "1b", 0.3994, 0.5, 0.9856], ["O", "2c", 0.2092, 0.2093, 0.757], ["O", "2c", 0.2846, 0.2158, 0.2631], ["O", "2c", 0.7085, 0.2872, 0.6882], ["O", "2c", 0.7877, 0.3009, 0.1794]], "relaxed_in": "r²SCAN", "starting_structure": "a calculated one from the Materials Project"}, "values": {"largest_longitudinal_e_C_per_m2": 0.27, "largest_longitudinal_d_pC_per_N": 1.5, "largest_shear_d_pC_per_N": 2.6, "size_of_hydrostatic_d_pC_per_N": 0.1, "largest_longitudinal_g_mV_m_per_N": 6.4, "largest_thickness_coupling_k2_percent": 0.1, "largest_shear_thickness_coupling_k2_percent": 0.2, "largest_clamped_film_e31f_C_per_m2": 0.4, "largest_harvesting_figure_GPa": 0.61, "e_C_per_m2": {"e11": -0.26, "e12": 0.22, "e13": 0.05, "e15": 0.11, "e24": 0.13, "e26": -0.08, "e31": -0.14, "e32": 0.25, "e33": -0.14, "e35": -0.16}, "d_pC_per_N": {"d11": -1.5, "d12": 1.1, "d13": 0.4, "d15": 1.1, "d24": 1.4, "d26": -0.9, "d31": -0.7, "d32": 1.2, "d33": -0.7, "d35": -1.6}, "elastic_constants_GPa": {"C11": 284, "C12": 99.6, "C13": 119, "C22": 306, "C23": 95.3, "C33": 290, "C44": 99.4, "C55": 105, "C66": 92.8, "C15": -2.1, "C25": -3.2, "C35": -5.1, "C46": 1.5}}, "ground_state": {"method": "r²SCAN", "program": "dft", "energy_above_hull_meV_per_atom": 8, "magnetic_order": "none"}, "notes_on_the_results": {"notes": ["The longitudinal e is largest in size along (x, y, z) = (−0.97, 0.00, 0.22), at +0.27 C/m². Of that, +0.04 comes from the electrons with the atoms held, and +0.23 from the atoms' shifts, to which the vibration at 95 cm⁻¹ (68% Sr and 23% Hf, by kinetic energy) gives +0.22.", "A plate's most nearly longitudinal thickness vibration has a coupling k² of up to 0.1%, with the plate's normal along (x, y, z) = (−0.98, 0.00, 0.20). Along it, the static permittivity with the cell held is 26.6, and the stiffness against stretching is 289 GPa. A shear thickness vibration's k² is up to 0.2%, with the normal along (x, y, z) = (0.80, 0.57, 0.20). Its motion is along (x, y, z) = (0.59, −0.59, −0.55), with an e of 0.23 C/m² in size and a stiffness at zero field of 95.0 GPa. The static permittivity along that normal is 29.8.", "In a film that its substrate holds in the plane, the transverse coefficient e₃₁,f, which is the charge on its faces for a stretch in the plane, is up to 0.40 C/m² in size, with the film's normal along (x, y, z) = (0.73, 0.00, 0.68). With that normal, e₃₁,f is +0.40 C/m² for a stretch along (x, y, z) = (0.00, 1.00, 0.00), against −0.07 for one across that. Of the +0.40, +0.01 comes from the electrons with the atoms held, and +0.39 from the atoms' shifts, to which the vibration at 100 cm⁻¹ (38% Sr, 29% Hf, 20% O and 13% Ca, by kinetic energy) gives +0.35. The harvesting figure e₃₁,f²/ε is up to 0.61 GPa, with the normal along (x, y, z) = (0.78, 0.00, 0.63), where the film's relative permittivity is 29.8.", "In size, the largest longitudinal d is 1.5 pC/N, along (x, y, z) = (−0.99, 0.00, 0.17). The largest voltage coefficient g of a plate with electrodes on its faces, which is d over the free crystal's permittivity, both along its normal, is 6.4 mV m/N, along (x, y, z) = (−0.98, 0.00, 0.21). The largest shear coefficient of any cut is 2.6 pC/N in size, with the field along (x, y, z) = (0.71, 0.58, 0.40), and the shear in a plane that contains the field. The hydrostatic coefficient, which is the polarisation that an equal pressure on all sides gives, is 0.1 pC/N in size."]}, "run_times": {"this_property": ["r²SCAN DFPT Γ-point phonons, permittivity and Born charges with their ground state (20 atoms, 36 k-points, further k-points of its own for the field's response): 1.8 min on 16 vCPUs (Intel Xeon).", "r²SCAN single point with Berry-phase polarisation, 5 runs (20 atoms, 75 k-points): 24 to 50 s each on 4 vCPUs, summing to 2.5 min.", "r²SCAN single point with Berry-phase polarisation, 4 runs (20 atoms, 75 k-points): 12 to 27 s each on 16 vCPUs, summing to 74 s.", "Together these used 58 vCPU-minutes."]}}